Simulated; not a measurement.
{"formula": "Sr6PtAu5", "space_group": "Cmmm", "property": "Bader charges", "method": {"name": "r²SCAN, with Bader's analysis of the density", "program": "our DFT code", "known_error": "In our tests on over 100 crystals, our DFT code's and VASP's mean charges of an element differed by 0.01 e in the median, and by about 0.3 e at most, in perchlorates, where our DFT code's match a calculation with all the electrons."}, "notes": ["A Bader charge is not an oxidation state: in a salt it's usually smaller, and in an alloy it also counts how the atoms share the space.", "Our own script averages the atoms' charges, and gives any maximum of the density on a bond between two like atoms of a non-metal or metalloid to those atoms.", "Electrons between the atoms, as in an electride, count as an atom's unless the density has a maximum there.", "The values leave out spin–orbit coupling."], "structure": {"cell": {"a": 5.339, "b": 16.015, "c": 7.582}, "sites": [["Sr", "4k", 0, 0, 0.2426], ["Sr", "8n", 0, 0.3367, 0.2471], ["Pt", "2b", 0.5, 0, 0], ["Au", "2c", 0.5, 0, 0.5], ["Au", "4i", 0, 0.1697, 0], ["Au", "4j", 0, 0.1672, 0.5]], "relaxed_in": "r²SCAN", "starting_structure": "a calculated one from the Alexandria database"}, "values": {"mean_charges_e": {"Sr": 1.36, "Pt": -1.65, "Au": -1.3}, "mean_basin_volumes_Å3": {"Sr": 19.1, "Pt": 35.6, "Au": 34.8}}, "ground_state": {"method": "r²SCAN", "program": "our DFT code", "energy_above_hull_meV_per_atom": 65, "magnetic_order": "none"}, "run_times": {"this_property": ["Our DFT code, r²SCAN single point with Bader charges (12 atoms, 270 k-points): 13 s on 16 vCPUs (AMD EPYC)."]}}